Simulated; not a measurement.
{"formula": "La2Rh3IrGe4", "space_group": "P-4m2", "property": "Mössbauer parameters", "of": {"nucleus": "193Ir"}, "method": {"name": "r²SCAN", "program": "dft", "known_error": "These runs use's own PAW data, which differ from the ground state's."}, "notes": ["Spin–orbit coupling is left out, which can move the gradients at and beside Ir. In our tests it moved some heavy elements' by next to nothing, and Bi's in Bi₂Se₃ by over half."], "caution": "The crystal's structure or ground state is in some doubt; see the notes after the results.", "structure": {"cell": {"a": 4.289, "c": 10.115}, "sites": [["La", "2g", 0, 0.5, 0.2563], ["Rh", "1a", 0, 0, 0], ["Rh", "2g", 0, 0.5, 0.6256], ["Ir", "1b", 0.5, 0.5, 0], ["Ge", "1c", 0.5, 0.5, 0.5], ["Ge", "1d", 0, 0, 0.5], ["Ge", "2g", 0, 0.5, 0.8714]], "relaxed_in": "r²SCAN", "starting_structure": "a calculated one from the Alexandria database"}, "values": {"sites": {"Ir": {"isomer_shift_mm_per_s": -0.27, "quadrupole_splitting_mm_per_s": 0.83, "Vzz_1e21_V_per_m2": 5.37, "asymmetry": 0, "Vzz_axis": "along c"}}}, "ground_state": {"method": "r²SCAN", "program": "dft", "energy_above_hull_meV_per_atom": 19, "magnetic_order": "none"}, "notes_on_the_results": {"notes": ["The parameters are for atoms at rest. Velocities are for the γ ray of 73 keV. The splitting has the sign of eQVzz, for the ground level's tabulated quadrupole moment Q of +751 mb (Stone, IAEA, INDC(NDS)-0833, 2021).", "By Löwdin's projections in the DFT code, Ir's d orbitals hold 8.06 electrons, and dxy + dx²−y² − (dxz + dyz)/2 − dz² is −0.18, with z along the axis of Vzz. These counts move charge from anions to cations, so they compare only between sites with like neighbours, and to about 0.03 electron. A positive imbalance makes Vzz more positive, but uneven p orbitals, which aren't counted, often outweigh it.", "The isomer shift is against Ir metal, from the density at the nucleus by a straight line that is fitted to the measured shifts of 7 sites. So few sites make the known error itself unsure, and five of them are complex ions, which we calculated in salts of our own choice.", "The remaining notes are on the crystal's structure and ground state.", "Another structure of this formula, one from the Materials Project in space group P-4m2 too but with its atoms arranged differently, lies 19 meV per atom below the crystal."]}, "run_times": {"this_property": ["r²SCAN single point with electric field gradients (10 atoms, 2,250 k-points): 3.4 min on 4 vCPUs (Intel Xeon).", "r²SCAN single point with electric field gradients on a coarser k-mesh as a check (10 atoms, 968 k-points): 50 s on 4 vCPUs (Intel Xeon).", "r²SCAN single point (10 atoms, 486 k-points): 54 s on 4 vCPUs (AMD EPYC).", "Together these used 20 vCPU-minutes."]}}